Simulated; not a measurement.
{"formula": "RhSn2", "space_group": "I4/mcm", "property": "lattice thermal conductivity", "of": {"temperature_K": 300}, "method": {"name": "the phonons' Boltzmann equation with three-phonon, four-phonon and isotope scattering but none by electrons, and wave-like tunnelling between branches, on forces from r²SCAN", "program": "The DFT code, phono3py 4.13 and FourPhonon 1.3, with our own scripts for the force constants", "known_error": "In our test on six metals, against the lattice's part in published calculations that have the electrons' scattering, three came within 15% and three were about 2 to 4 times too high, and four carbides and nitrides that we checked for their high values were 4 to 9 times too high."}, "notes": ["The conductivity is a mean over directions, for the perfect lattice as it is at 0 K, whether or not that survives to this temperature.", "The force constants were fitted to the forces in 108 randomly displaced supercells, without the long-range forces of Born charges, which need a gap.", "In r²SCAN the crystal has no gap, or one of under 0.1 eV. Heat that electrons carry, which is most of a good metal's, is left out, and so is their scattering of phonons. In our test, InAs, InSb and black phosphorus, whose calculated gaps are under 0.1 eV, came within 13% of their measured conductivities. Cu, TiC and θ-TaN came within 15% of the lattice's part in published calculations that have that scattering, but W was 4 times as high. Al was about 2 to 3.5 times as high as published even without it. TiN, HfN, TaC and NbC, which were checked for their high values, were 4 to 9 times as high as published lattice parts.", "The strongest bonds set the cubic forces' share, which says little of a loosely held atom.", "The carriers' medians are weighted by the heat that each mode carries, and that of the free path needn't be the product of the other two. These medians follow whichever modes still carry the heat, so more scattering can raise them.", "Branches are counted from the lowest at each wavevector.", "The phonons' mesh has 1,782 wavevectors, and a listed mode's share of the heat is that of all its equivalent wavevectors together. The modes nearest Γ also stand for the longer waves that the mesh misses, so their shares, and those of the lowest frequencies, depend on the mesh.", "Tunnelling between branches is in the conductivity, and is left out of the shares of the heat and of the medians.", "The grains' walls are taken to scatter every phonon. The values by axis within one grain have the bulk crystal's tunnelling.", "The heat capacity and the diffusivity too are the vibrations' alone.", "The supercells' electrons are smeared by 0.2 eV, which weakens any anomaly that comes from the Fermi surface.", "Wavevectors q are in the reciprocal axes of the conventional cell.", "The values leave out spin–orbit coupling.", "The remaining notes are on the crystal's structure and ground state.", "A real form can lie above another if it is made at high pressure or temperature. DFT can also misrank two forms, as r²SCAN puts rutile above anatase, and hcp Co above bcc."], "structure": {"cell": {"a": 6.435, "c": 5.71}, "sites": [["Rh", "4a", 0, 0, 0.25], ["Sn", "8h", 0.1623, 0.6623, 0]], "relaxed_in": "r²SCAN", "starting_structure": "a measured one from the Crystallography Open Database"}, "values": {"conductivity_W_per_m_K": 2.5, "conductivity_by_axis_W_per_m_K": {"a": 2.3, "b": 2.3, "c": 2.8}, "isotopically_pure_conductivity_W_per_m_K": 2.5, "conductivity_in_100_nm_grains_W_per_m_K": 1.9, "conductivity_by_axis_within_one_100_nm_grain_W_per_m_K": {"a": 1.9, "b": 1.9, "c": 2.0}, "frequency_below_which_heat_is_carried_in_100_nm_grains_cm-1": {"50%": 67, "90%": 135}, "percent_of_heat_by_the_lowest_three_branches_in_100_nm_grains": 62, "lattice_thermal_diffusivity_mm2_per_s": 1.2, "isochoric_heat_capacity_MJ_per_m3_K": 2.04, "heat_carriers": {"median_free_path_nm": 13, "median_speed_km_per_s": 2.3, "median_lifetime_ps": 5.5, "percent_of_heat_capacity_that_carries_half_the_heat": 1.4}, "frequency_below_which_heat_is_carried_cm-1": {"50%": 57, "90%": 129}, "percent_of_heat_by_frequency_cm-1": {"0 to 20": 5, "20 to 40": 30, "40 to 60": 18, "60 to 80": 14, "80 to 100": 10, "100 to 120": 8, "120 to 140": 7, "140 to 160": 2, "over 160": 5}, "percent_of_heat_by_branch": {"1": 16, "2": 24, "3": 30, "4": 2, "5": 2, "6": 3, "7 to 18": 23}, "modes_that_carry_the_most_heat": [{"branch": 3, "at": "q = (0, 0, 1/11)", "equivalent_wavevectors": 2, "frequency_cm-1": 25, "speed_km_per_s": 4.6, "lifetime_ps": 110, "percent_of_heat": 6.6}, {"branch": 3, "at": "q = (1/9, 0, 1/11)", "equivalent_wavevectors": 8, "frequency_cm-1": 35, "speed_km_per_s": 4.3, "lifetime_ps": 16, "percent_of_heat": 3.3}, {"branch": 2, "at": "q = (1/9, 0, 1/11)", "equivalent_wavevectors": 8, "frequency_cm-1": 21, "speed_km_per_s": 2.6, "lifetime_ps": 45, "percent_of_heat": 3.2}, {"branch": 3, "at": "q = (1/9, 0, 0)", "equivalent_wavevectors": 4, "frequency_cm-1": 28, "speed_km_per_s": 4.8, "lifetime_ps": 21, "percent_of_heat": 3.1}, {"branch": 2, "at": "q = (1/9, 0, 0)", "equivalent_wavevectors": 4, "frequency_cm-1": 15, "speed_km_per_s": 2.6, "lifetime_ps": 37, "percent_of_heat": 1.6}, {"branch": 3, "at": "q = (1/9, 1/9, 1/11)", "equivalent_wavevectors": 8, "frequency_cm-1": 43, "speed_km_per_s": 4.3, "lifetime_ps": 9.0, "percent_of_heat": 1.6}, {"branch": 3, "at": "q = (2/9, 1/9, 1/11)", "equivalent_wavevectors": 16, "frequency_cm-1": 62, "speed_km_per_s": 4.1, "lifetime_ps": 5.5, "percent_of_heat": 1.5}, {"branch": 3, "at": "q = (1/9, 1/9, 0)", "equivalent_wavevectors": 4, "frequency_cm-1": 39, "speed_km_per_s": 4.6, "lifetime_ps": 12, "percent_of_heat": 1.4}], "heat_capacity_weighted_anharmonic_linewidth_percent_of_frequency": 3.4, "cubic_forces_at_classical_thermal_displacements_percent_of_harmonic": 20, "four_phonon_percent_of_heat_carrying_phonons_scattering": 11, "tunnelling_percent_of_conductivity": 7}, "ground_state": {"method": "r²SCAN", "program": "dft", "energy_above_hull_meV_per_atom": 51, "magnetic_order": "none"}, "notes_on_the_results": {"notes": ["The conductivity would be 14% higher without four-phonon scattering, and unchanged in the relaxation-time approximation.", "Our own correction for the longest sound waves, which phono3py's mesh samples poorly, gives 10% of the conductivity.", "Tunnelling isn't calculated again for the mean values without four-phonon scattering, with one isotope of each element and in grains, but is held at 0.16 W/(m K).", "By the fitted force constants, the lowest optical mode at Γ is 87 cm⁻¹, with 71% of its kinetic energy on Rh and 29% on Sn; and the lowest mode of the waves that double the cell, at the zone-boundary point q = (0, 0, 1), is 53 cm⁻¹, moving the atoms mostly perpendicular to c, with 83% of its kinetic energy on Rh and 17% on Sn.", "A separate calculation of its harmonic spectrum, by frozen waves, found no imaginary mode at its own wavevectors.", "The remaining notes are on the crystal's structure and ground state.", "The crystal lies 51 meV per atom above another structure of this formula, one built by analogy with a form of IrSn₂, in space group Fm-3m."]}, "run_times": {"this_property": ["Drawing of randomly displaced supercells: 1 s on 4 vCPUs (AMD EPYC).", "r²SCAN single point, 94 runs: from 11 s (18 atoms, 60 k-points) to 56 s (30 atoms, 96 k-points) on 16 vCPUs (AMD EPYC), summing to 32 min.", "r²SCAN single point, 18 runs (18 atoms, 45 k-points): 24 to 35 s each on 4 vCPUs (AMD EPYC), summing to 9.1 min.", "phono3py and FourPhonon, phonon Boltzmann transport with three-phonon scattering and randomly sampled four-phonon processes, after a fit of force constants to given forces (6 atoms, 1,782 three-phonon q-points): 2.7 min on 16 vCPUs (Intel Xeon).", "Together these used 9.8 vCPU-hours."]}}